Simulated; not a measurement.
{"formula": "CrF5", "space_group": "Pbcm", "property": "pair of antisites", "of": {"defect": "Cr and F on each other's sites", "charge": 0}, "method": {"name": "r²SCAN+U+rVV10 (U = 1 eV on Cr) supercell, relaxed in a fixed cell", "program": "dft", "known_error": "It wasn't checked against measurement; in our tests larger cells changed it by up to 0.52 eV, and may change it by more where the two atoms aren't neighbours or leave their sites."}, "notes": ["Only the neutral defect was calculated, though in a crystal with a gap a charged one may cost less.", "An element's sites are numbered in the order in which the structure lists them.", "The remaining notes are on the crystal's structure and ground state.", "In our tests on five chlorides and bromides, the gap in r²SCAN with a U was up to 1.5 eV too narrow. We have tested no fluoride, whose gap may be several eV too narrow.", "r²SCAN+U+rVV10 can choose the wrong magnetic order, or give one to a crystal that really has none."], "caution": "Some of these results are doubtful; see the notes after them.", "values": {"energy_to_exchange_two_nearby_atoms_eV": null}, "structure": {"cell": {"a": 7.477, "b": 7.506, "c": 5.501}, "sites": [["Cr", "4d", 0.2409, 0.0885, 0.25], ["F", "4c", 0.1511, 0.25, 0], ["F", "4d", 0.0245, 0.0216, 0.25], ["F", "4d", 0.4194, 0.2278, 0.25], ["F", "8e", 0.3141, 0.5507, 0.5254]], "relaxed_in": "r²SCAN+U+rVV10 (U = 1 eV on Cr)", "starting_structure": "a calculated one from the Materials Project"}, "ground_state": {"method": "r²SCAN+U+rVV10", "program": "dft", "energy_above_hull_meV_per_atom": 0, "magnetic_order": "antiferromagnetic"}, "notes_on_the_results": {"notes": ["Those differ slightly, which adds to the error of any difference between the runs, and can by itself fail a check.", "Its energy isn't settled. A pair that lies 0.49 eV above the cheapest fails a check. The relaxation of one of its forms didn't finish, and that may lie lower than the rest. In a supercell of 96 atoms that repeats every 11.0 Å, the calculation gave 4.46 eV for the exchange of Cr–F1 (1.95 Å). The cell's net moment changed by 1.37 μB. A lone swap's energy in this crystal may be very different, so nothing here counts as a value. A learned potential (PET-OMat) finds the crystal itself ready to distort, which may be its own error, so DFT started from the undistorted crystal. Other minima weren't looked for, and one may be lower. Cr–F2 (1.69 Å), Cr–F3 (1.70 Å) and Cr–F2 (3.81 Å) don't count, since on relaxing one of the two atoms goes back to its own site."]}, "run_times": {"this_property": ["The learned potential PET-OMat, relaxations of a supercell with an antisite pair, 2 runs (96 atoms, 4 defect positions): 2.2 to 3.0 min each on 16 vCPUs.", "r²SCAN+U+rVV10 relaxation in a fixed cell, 9 runs (96 atoms, 4 k-points, spin-polarised): from 91 s (7 steps) to 14 min (44 steps) on 16 vCPUs (AMD EPYC), summing to 66 min.", "r²SCAN+U+rVV10 single point, 24 runs (spin-polarised): from 17 s (24 atoms, 64 k-points) to 4.1 min (96 atoms, 16 k-points) on 16 vCPUs (AMD EPYC), summing to 51 min.", "r²SCAN+U+rVV10 single point (24 atoms, 16 k-points, spin-polarised): 15 s on 4 vCPUs (AMD EPYC).", "r²SCAN+U+rVV10 single point, 5 runs (96 atoms, 4 k-points, spin-polarised): 5.8 to 9.1 min each on 16 vCPUs (AMD EPYC), summing to 37 min.", "r²SCAN+U+rVV10 relaxation in a fixed cell (96 atoms, 4 k-points, spin-polarised, 9 steps): 26 min on 16 vCPUs (AMD EPYC).", "r²SCAN+U+rVV10 relaxation in a fixed cell (96 atoms, 4 k-points, spin-polarised, 27 steps): 3.2 h on 32 vCPUs (AMD EPYC).", "r²SCAN+U+rVV10 relaxation in a fixed cell, unconverged (96 atoms, 4 k-points, spin-polarised, 61 steps): 16 min on 16 vCPUs (AMD EPYC).", "r²SCAN+U+rVV10 relaxation in a fixed cell, with its SCF unconverged, 2 runs (96 atoms, 4 k-points, spin-polarised): 13 to 14 min each on 16 vCPUs (AMD EPYC).", "r²SCAN+U+rVV10 relaxation in a fixed cell, unfinished (96 atoms, 4 k-points, spin-polarised): 5.0 h on 32 vCPUs (AMD EPYC).", "Together these used 324 vCPU-hours.", "Its runs, timed or not, include those on the perfect crystal."]}}